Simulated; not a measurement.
{"formula": "Cs2SrCeO4", "space_group": "P2/m", "property": "Bader charges", "method": {"name": "r²SCAN, with Bader's analysis of the density", "program": "our DFT code", "known_error": "In our tests on over 100 crystals, our DFT code's and VASP's mean charges of an element differed by 0.01 e in the median, and by about 0.3 e at most, in perchlorates, where our DFT code's match a calculation with all the electrons."}, "notes": ["A Bader charge is not an oxidation state: in a salt it's usually smaller, and in an alloy it also counts how the atoms share the space.", "Our own script averages the atoms' charges, and gives any maximum of the density on a bond between two like atoms of a non-metal or metalloid to those atoms.", "The remaining notes are on the crystal's structure and ground state.", "The gap in r²SCAN is typically 20 to 30% too narrow, by our tests."], "structure": {"cell": {"a": 6.39, "b": 3.703, "c": 7.182, "beta": 107.66}, "sites": [["Cs", "1a", 0, 0, 0], ["Cs", "1e", 0.5, 0.5, 0], ["Sr", "1f", 0, 0.5, 0.5], ["Ce", "1g", 0.5, 0, 0.5], ["O", "2m", 0.2623, 0, 0.6663], ["O", "2n", 0.2976, 0.5, 0.3282]], "relaxed_in": "r²SCAN", "starting_structure": "a calculated one from the Alexandria database"}, "values": {"mean_charges_e": {"Cs": 0.79, "Sr": 1.57, "Ce": 2.27, "O": -1.36}, "mean_basin_volumes_Å3": {"Cs": 30.9, "Sr": 17.3, "Ce": 16.7, "O": 16.5}}, "ground_state": {"method": "r²SCAN", "program": "our DFT code", "energy_above_hull_meV_per_atom": 0, "magnetic_order": "none"}, "run_times": {"this_property": ["Our DFT code, r²SCAN single point with Bader charges (8 atoms, 240 k-points): 54 s on 4 vCPUs (Intel Xeon)."]}}